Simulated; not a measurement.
{"formula": "PaCo6Si4", "space_group": "P-6m2", "property": "plasma frequency and Fermi velocity", "method": {"name": "r²SCAN", "program": "The DFT code and BoltzTraP2 26.3.1", "known_error": "In our tests on 28 metals, its plasma frequencies missed the measured ones by 13% in the median and were mostly too high, most of all in the magnets Fe and FeSn, at 1.7 and 2.6 times the measured."}, "notes": ["BoltzTraP2 interpolated the bands from 924 irreducible k-points. The sums over the Fermi surface are at 300 K, without spin–orbit coupling, averaged over magnetic domains. The plasma frequency is Drude's, unscreened. All electrons are taken to have one mean free path λ, which isn't calculated. Correlations that make electrons heavier are left out.", "In reality an actinide's 5f bands are much changed by spin–orbit coupling and by correlation, which are left out, so these figures are only a rough guide wherever those bands reach the Fermi level.", "These are the figures of the magnetic order that is given, and can change much with that order.", "The remaining notes are on the crystal's structure and ground state.", "Few compounds of Pa have been made, so a missing competing phase is likelier than usual.", "DFT can miss strong correlation in the 5f bands of protactinium, so the real states at the Fermi level may be quite different.", "r²SCAN can give a metal moments that are too large, or that the real one lacks, and can choose the wrong order."], "caution": "The crystal's structure or ground state is in some doubt; see the notes after the results.", "structure": {"cell": {"a": 6.52, "c": 3.633}, "sites": [["Pa", "1a", 0, 0, 0], ["Co", "3j", 0.5335, 0.4665, 0], ["Co", "3k", 0.2021, 0.7979, 0.5], ["Si", "1c", "1/3", "2/3", 0], ["Si", "3k", 0.7981, 0.2019, 0.5]], "relaxed_in": "r²SCAN", "starting_structure": "a calculated one from the Alexandria database"}, "values": {"plasma_frequency_eV": 1.94, "rms_fermi_velocity_1e5_m_per_s": 2.11, "resistivity_times_mean_free_path_1e-16_ohm_m2": 29.3, "lowest_plasma_frequency_eV": 1.6, "highest_plasma_frequency_eV": 2.48, "resistivity_times_mean_free_path_along_best_axis_1e-16_ohm_m2": 18.5, "resistivity_times_mean_free_path_along_worst_axis_1e-16_ohm_m2": 41.6}, "ground_state": {"method": "r²SCAN", "program": "dft", "energy_above_hull_meV_per_atom": 0, "magnetic_order": "antiferromagnetic", "kind_of_order_is_decided_in_this_method": false}, "notes_on_the_results": {"notes": ["The plasma frequency is 1.60 eV in the ab plane and 2.48 along c, with a root mean square of 1.94. On their own k-mesh, these sums have 0.39 states per eV and atom at the Fermi level.", "The resistivity times λ is 41.6 × 10⁻¹⁶ Ω m² in the ab plane and 18.5 along c, with a harmonic mean of 29.3.", "The remaining notes are on the crystal's structure and ground state.", "The magnetic order is undecided, since the lowest states are too close to rank with confidence."]}, "run_times": {"this_property": ["r²SCAN single point with band energies, 10 runs (22 atoms, 448 k-points, spin-polarised): from 2.1 min (bands at 60 k-points) to 6.9 min (bands at 320 k-points) on 16 vCPUs (Intel Xeon), summing to 42 min.", "BoltzTraP2, band interpolation and Boltzmann transport, 4 runs (22 atoms, 22 bands): from 5 s (140 irreducible k-points) to 14 s (924 irreducible k-points) on 4 vCPUs (AMD EPYC), summing to 31 s.", "Together these used 11 vCPU-hours."]}}